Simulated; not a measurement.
{"property": "how strain changes a hop's barrier", "host": "zinc-blende ZnS", "formula": "ZnS", "defect": "Se on a site of S paired with a vacancy of S", "symbol": "Se_S–v_S", "method": "Plane-wave PAW DFT, in a supercell of 256 sites with one k-point away from Γ, Gaussian smearing of 0.01 eV and no symmetry, at 0 K and without vibrations, dispersion or spin–orbit coupling. The starts are the lowest form and the highest saddle of the lowest path for long-range travel that a search with elastic bands had found in r²SCAN, without strain and with an older build. That path keeps the vacancy within 5.3 Å of the guest. r²SCAN relaxed the atoms to 0.005 eV/Å without strain, and to 0.01 at each strain of the series. The saddle, to twice those forces, came from a minimum-mode search that tested its curvature and order once but not its ends, and was mostly followed by relaxations across that mode and our own Newton steps along it. HSE06 and PBEsol each moved the atoms again, without strain. Each method has its own lattice and elastic constants, and its cutoff's middle is 450 eV in r²SCAN, 390 eV in HSE06 and 390 eV in PBEsol. Each relaxed cell was searched for lower electronic states. A strained one starts from the unstrained structure and magnetic order, so another form may come lower under strain. Dipoles come from the stress less the perfect supercell's, averaged over the defect's own symmetry. Charged formation energies have Kumagai and Oba's correction, with r²SCAN's static permittivity and its slope in the strain. Their dipoles take the band edge's own slope, in place of the program's estimated offset. A barrier is a plain difference of energies.", "known_error": "This kind missed its check against measurements. The main methods missed five measured migration volumes, all small, by 93% of their mean size on average. Only one was in a host with a gap, germanium, where r²SCAN has the right sign but over twice the size. No saddle's anisotropy was checked. A migration volume can depend on the supercell's size, mostly in oxides and Ge. In r²SCAN a larger supercell changed 13 of 77 migration volumes by over 10% and 0.5 Å³, with a median of 19% among those. Ten of them were among the 32 in oxides, and two among the five in Ge.", "definitions": "Strain and stress are positive in tension. The conventional cell's a lies along x and its b in the plane of x and y, and tensors are listed as xx, yy, zz, yz, xz and xy. The elastic dipole is minus the formation energy's slope in the strain, with the atoms' chemical potentials fixed. The relaxation volume is that energy's slope in the pressure, where 1 Å³ is 6.24 meV/GPa. It's the crystal's change of volume at a fixed number of sites. An atom's listed neighbours are only its nearest, and may leave out bonds that are over about a tenth longer. So these volumes and the series leave out the new site that a vacancy's atom may take elsewhere, which its formation volume and enthalpy would include. A charged defect's values depend on where its electrons go, and have the Fermi level tied to the valence band's top unless they name the conduction band. Where a strain splits either edge, dipoles and slopes take its mean. The barrier is the saddle's energy over the lowest form's, which needn't lie beside it, and leaves out the defect's formation. The migration dipole is the saddle's less the mean over the lowest form's orientations, and a positive migration volume means that pressure raises the barrier. Under biaxial strain the crystal is a film on the named plane with a free face, and under uniaxial stress a bar along the named direction with free sides, both by linear elasticity. Slopes are for the printed orientation under each equivalent plane or direction. The series takes at each sign the one that lowers the energy most, as if the defect could turn, and does so for the form and the saddle separately, so it gives the easiest copy of this hop, which needn't be enough for long-range travel. The barrier's slopes hold only while a strain splits the lowest form's orientations by less than kT.", "notes": ["Another saddle on the path lay within 0.15 eV of this one, and could become the highest under strain.", "This charge needn't be the stable one at a given Fermi level."], "host_crystal": {"space_group": "F-43m", "a_b_c_Å": {"r²SCAN": [5.39, 5.39, 5.39], "HSE06": [5.425, 5.425, 5.425], "PBEsol": [5.357, 5.357, 5.357]}, "volume_per_atom_Å3": {"r²SCAN": 19.58, "HSE06": 19.96, "PBEsol": 19.21}, "bulk_modulus_GPa": {"r²SCAN": 79, "HSE06": 75, "PBEsol": 79}, "elastic_constants_in_r²SCAN_GPa": {"C11": 107, "C12": 64, "C44": 50}, "band_gap_eV": {"r²SCAN": 2.71, "HSE06": 3.28, "PBEsol": 2.09}, "gap_under_pressure_meV_per_GPa": {"r²SCAN": 58.5, "HSE06": 63.2, "PBEsol": 54.6}}, "lowest_form": {"charge": 2, "net_spin_μB": 0, "structure_in_r²SCAN": {"point_group_within_0.04_Å": "m", "in_words": "One Se has 4 Zn at 2.34 to 2.47 Å, and lies on a site of S, which in the perfect crystal has 4 neighbours at a mean 2.33 Å. A site of S, which in the perfect crystal has 4 neighbours at a mean 2.33 Å, is empty, with 4 Zn at 2.91 to 2.94 Å from its middle. The host's other largest moves are Zn by 0.61 Å, Zn by 0.61 Å, Zn by 0.60 Å and Zn by 0.58 Å.", "nearest_atoms_Å": ["Se 1.35 -1.35 -0.02", "Zn 0.29 -0.29 1.79", "Zn -0.07 -2.81 -1.38", "Zn 2.81 0.07 -1.38", "Zn 2.77 -2.77 1.42", "Zn -3.04 3.04 1.72", "Zn -3.04 -0.35 -1.68", "Zn 0.35 3.04 -1.68"]}, "Bader_charges_and_volumes_in_r²SCAN": "Se -0.83 e and 30.6 Å³; the perfect host's S -0.97 e and 26.1 Å³; the perfect host's Zn +0.97 e and 13.1 Å³", "elastic_dipole_eV": {"r²SCAN": [13.1, 13.1, 13.8, 0.0, 0.0, 0.5], "HSE06": [12.8, 12.8, 13.3, 0.0, 0.0, 0.5], "PBEsol": [13.3, 13.3, 13.8, 0.1, -0.1, 0.5]}, "relaxation_volume_Å3": {"r²SCAN": 27.2, "HSE06": 27.7, "PBEsol": 27.3}, "relaxation_volume_with_the_Fermi_level_at_the_conduction_band_Å3": {"r²SCAN": 45.9, "HSE06": 47.9, "PBEsol": 44.8}}, "saddle": {"charge": 2, "net_spin_μB": 0, "structure_in_r²SCAN": {"point_group_within_0.04_Å": "m", "in_words": "One Se has 4 Zn at 2.35 to 2.47 Å, and lies 0.27 Å from a site of S, which in the perfect crystal has 4 neighbours at a mean 2.33 Å. One S lies between the sites, with 1 Zn at 2.19 Å and 2 Zn at 2.47 Å. A site of S, which in the perfect crystal has 4 neighbours at a mean 2.33 Å, is empty, with 1 Zn at 2.40 Å, 1 Zn at 2.57 Å, 1 Zn at 2.76 Å and 1 Zn at 2.91 Å from its middle. A second has the same distances. The host's other largest moves are Zn by 0.58 Å, Zn by 0.58 Å, Zn by 0.43 Å and Zn by 0.43 Å.", "nearest_atoms_Å": ["S -0.50 0.40 -0.50", "Se 1.07 -2.11 1.07", "Zn -0.36 2.58 -0.36", "Zn -0.04 -0.76 2.64", "Zn 2.64 -0.76 -0.04", "Zn -0.52 -0.55 -2.78", "Zn -2.78 -0.55 -0.52", "Zn 2.53 -3.41 2.53", "Zn -0.40 -3.44 -0.40", "Zn -3.31 2.55 2.73", "Zn 2.73 2.55 -3.31"]}, "Bader_charges_and_volumes_in_r²SCAN": "Se -0.79 e and 27.6 Å³; S -1.01 e and 32.3 Å³", "elastic_dipole_eV": {"r²SCAN": [11.5, 18.9, 11.5, -0.6, 2.0, -0.6], "HSE06": [11.7, 18.5, 11.7, -0.6, 2.0, -0.6], "PBEsol": [11.4, 18.3, 11.4, -0.5, 1.7, -0.5]}, "relaxation_volume_Å3": {"r²SCAN": 28.5, "HSE06": 29.8, "PBEsol": 27.8}, "relaxation_volume_with_the_Fermi_level_at_the_conduction_band_Å3": {"r²SCAN": 47.2, "HSE06": 50.1, "PBEsol": 45.3}}, "hop": {"largest_moves_between_its_ends": "S by (-2.8, 0.0, 2.8) Å and Zn by (-0.7, 0.0, 0.7) Å", "barrier_eV": {"r²SCAN": 1.82, "HSE06": 1.75, "PBEsol": 1.73}, "migration_dipole_eV": {"r²SCAN": [-1.8, 5.6, -1.8, -0.6, 2.0, -0.6], "HSE06": [-1.3, 5.6, -1.3, -0.6, 2.0, -0.6], "PBEsol": [-2.0, 4.9, -2.0, -0.5, 1.7, -0.5]}, "migration_volume_Å3": {"r²SCAN": 1.3, "HSE06": 2.2, "PBEsol": 0.6}, "slopes_of_the_barrier": {"meV_per_%_of_biaxial_strain": {"(0 0 1), (1 0 0)": {"r²SCAN": -59, "HSE06": -58, "PBEsol": -53}, "(0 1 0)": {"r²SCAN": 103, "HSE06": 91, "PBEsol": 100}}, "meV_per_%_of_strain_under_uniaxial_stress": {"[1 1 0], [0 1 1]": {"r²SCAN": -24, "HSE06": -23, "PBEsol": -22}, "[1 -1 0], [0 1 -1]": {"r²SCAN": -37, "HSE06": -36, "PBEsol": -32}, "[1 0 -1]": {"r²SCAN": 72, "HSE06": 66, "PBEsol": 67}, "[1 0 1]": {"r²SCAN": 34, "HSE06": 27, "PBEsol": 34}}}, "classical_rates_with_an_assumed_prefactor_of_1e13_per_s": {"at_400_°C": {"log10_of_hops_per_s": {"r²SCAN": -0.6, "HSE06": -0.1, "PBEsol": 0.0}, "factor_at_1_GPa_of_pressure": {"r²SCAN": 0.87, "HSE06": 0.79, "PBEsol": 0.94}, "range_of_the_methods_in_decades": 0.6}}}, "agreement_of_the_methods": "Each of the defect's volumes and slopes has 3 methods. Of the 11 that aren't close to zero, they agree on every sign, and their range is a median 9% of the largest size.", "series_in_r²SCAN": {"hydrostatic_pressure": {"volume_change_%": [-1.5, 0.0, 1.5], "pressure_GPa": [1.22, 0.0, -1.14], "lowest_form": {"mean_distance_from_Se_to_its_4_nearest_Zn_Å": [2.414, 2.425, 2.437], "mean_distance_from_an_empty_site_of_S_to_its_neighbours_Å": [2.9, 2.931, 2.962]}, "saddle": {"mean_distance_from_Se_to_its_4_nearest_Zn_Å": [2.39, 2.401, 2.414], "mean_distance_from_an_empty_site_of_S_to_its_neighbours_less_any_that_has_left_its_site_Å": [2.627, 2.661, 2.692]}, "barrier_eV": [1.821, 1.817, 1.803]}, "biaxial_strain_on_(0 0 1)_unless_another_is_named": {"strain_%": [-2.0, -1.0, 0.0, 1.0, 2.0], "stress_GPa": [-2.03, -0.98, 0.0, 0.92, 1.78], "volume_change_per_unit_strain": 0.8, "lowest_form": {"plane": ["(0 0 1)", "(0 0 1)", null, "(0 1 0)", "(0 1 0)"], "mean_distance_from_Se_to_its_4_nearest_Zn_Å": [2.418, 2.422, 2.425, 2.433, 2.441], "mean_distance_from_an_empty_site_of_S_to_its_neighbours_Å": [2.899, 2.915, 2.931, 2.948, 2.966]}, "saddle": {"plane": ["(0 1 0)", "(0 1 0)", null, "(0 0 1)", "(0 0 1)"], "mean_distance_from_Se_to_its_4_nearest_Zn_Å": [2.385, 2.393, 2.401, 2.405, 2.407], "mean_distance_from_an_empty_site_of_S_to_its_neighbours_less_any_that_has_left_its_site_Å": [2.603, 2.633, 2.661, 2.666, 2.676]}, "barrier_eV": [1.604, 1.717, 1.817, 1.777, 1.736]}, "uniaxial_stress_along_[1 1 0]_unless_another_is_named": {"strain_%": [-1.0, 0.0, 1.0], "stress_GPa": [-0.99, 0.0, 0.96], "volume_change_per_unit_strain": 0.41, "lowest_form": {"direction": ["[1 -1 0]", null, "[1 0 -1]"], "mean_distance_from_Se_to_its_4_nearest_Zn_Å": [2.425, 2.425, 2.43], "mean_distance_from_an_empty_site_of_S_to_its_neighbours_Å": [2.923, 2.931, 2.94]}, "saddle": {"direction": ["[1 0 -1]", null, "[1 -1 0]"], "mean_distance_from_Se_to_its_4_nearest_Zn_Å": [2.399, 2.401, 2.402], "mean_distance_from_an_empty_site_of_S_to_its_neighbours_less_any_that_has_left_its_site_Å": [2.649, 2.661, 2.664]}, "barrier_eV": [1.754, 1.817, 1.789]}}, "run_times": ["r²SCAN relaxation and search for lower states of the perfect supercell, in the DFT code (256 atoms): 191 s on 32 vCPUs (AMD EPYC).", "r²SCAN relaxation and search for lower states, in the DFT code (255 atoms): 280 s on 32 vCPUs (AMD EPYC 9755).", "r²SCAN relaxations and searches for lower states under strain of the perfect supercell, in the DFT code, 5 runs (256 atoms): 303 to 923 s each on 32 vCPUs (AMD EPYC, Intel Xeon).", "r²SCAN relaxations and searches for lower states under strain, in the DFT code (255 atoms): 1,693 s on 32 vCPUs (Intel Xeon 6975P-C).", "r²SCAN saddle search and search for lower states, in the DFT code (255 atoms): 1,337 s on 32 vCPUs (AMD EPYC 9755).", "r²SCAN saddle searches and searches for lower states under strain, in the DFT code (255 atoms): 5,473 s on 32 vCPUs (AMD EPYC 9755).", "HSE06 relaxation and search for lower states of the perfect supercell, in the DFT code (256 atoms): 50 s on one H200.", "HSE06 relaxation and search for lower states, in the DFT code (255 atoms): 63 s on one H100.", "HSE06 saddle search and search for lower states, in the DFT code (255 atoms): 74 s on one H100.", "PBEsol relaxation and search for lower states of the perfect supercell, in the DFT code (256 atoms): 278 s on 16 vCPUs (Intel Xeon).", "PBEsol relaxation and search for lower states, in the DFT code (255 atoms): 372 s on 16 vCPUs (Intel Xeon 6975P-C).", "PBEsol saddle search and search for lower states, in the DFT code (255 atoms): 363 s on 16 vCPUs (Intel Xeon 6975P-C)."]}